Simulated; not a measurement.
{"formula": "Tc", "space_group": "P6_3/mmc", "property": "relaxed structure and ground state", "method": {"name": "SCAN", "program": "VASP 6.6.1", "in_general": "The crystal is relaxed with density functional theory in VASP, a plane-wave PAW code, using SCAN, a meta-GGA functional, with spin. DFT starts from a learned potential's guess (PET-MAD or PET-OMat) where that lies near the starting structure, and from the starting structure too where the guess goes far. A few collinear magnetic orders are tried wherever a moment survives, and the relaxation keeps the starting symmetry unless such an order lowers it. All this is at 0 K, for perfectly ordered crystals, without zero-point energy, spin–orbit coupling, a Hubbard U or long-range dispersion forces. VASP gives the energies, forces and stresses, and our own optimiser moves the atoms and the cell, with the stress corrected for the finite cutoff."}, "notes": ["Technetium has no stable isotope, so this crystal is radioactive."], "values": {"volume_Å3_per_atom": 14.08, "density_g_per_cm3": 11.55, "formation_energy_eV_per_atom": 0.0, "band_gap_eV": 0.0, "magnetic_order": "none"}, "structure": {"cell": {"a": 2.727, "c": 4.373}, "sites": [["Tc", "2c", "1/3", "2/3", 0.25]], "relaxed_in": "SCAN", "starting_structure": "a measured one from the Crystallography Open Database", "before_relaxation": {"space_group": "P6_3/mmc", "cell": {"a": 2.74, "c": 4.398}, "sites": [["Tc", "2c", "1/3", "2/3", 0.25]]}}, "measured": ["Measured at an unlisted temperature: a = 2.740 Å and c = 4.398 Å (Trzebiatowski and Rudzinski, Journal of the Less-Common Metals 6, 244, 1964; COD 1541062). The relaxed volume is 1.5% smaller."], "notes_on_the_results": {"notes": ["Relaxed Tc: space group P6_3/mmc, 2 atoms in the primitive cell, 14.08 Å³ per atom, 11.55 g/cm³", "Neighbours: Tc has 12 Tc (6 at 2.69 and 6 at 2.73 Å) [anticuboctahedron].", "Formation energy: 0.000 eV per atom, from hcp Tc (space group P6_3/mmc).", "Magnetism: no moments. No lower state came from starting with parallel or opposed spins.", "Band gap (SCAN): none, so it is a metal. The density of states at the Fermi level, averaged over about 0.1 eV, is 0.87 per eV per atom."]}, "run_times": {"this_calculation": ["VASP, SCAN single point, 6 runs (light settings): from 24 s (2 atoms, 1,764 k-points) to 4.1 min (4 atoms, 882 k-points, spin-polarised) on 4 vCPUs, summing to 11 min.", "The learned potential PET-OMat, finite-difference Hessian to precondition DFT's relaxation, 2 runs (2 atoms): 9 to 10 s each on 4 vCPUs (AMD EPYC).", "VASP, SCAN relaxation (2 atoms, 2,025 k-points, 4 steps): 2.4 min on 4 vCPUs (Intel Xeon).", "VASP, SCAN relaxation (2 atoms, 4,356 k-points, 3 steps): 90 s on 16 vCPUs (Intel Xeon).", "VASP, SCAN single point with band energies (2 atoms, 1,764 k-points, bands at 300 k-points): 1.7 min on 4 vCPUs (Intel Xeon).", "Together these used 87 vCPU-minutes."]}}